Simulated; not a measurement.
{"formula": "SrMg9Ga2", "space_group": "I4_1/amd", "property": "electric field gradients and quadrupole couplings", "method": {"name": "r²SCAN", "program": "dft", "known_error": "In our tests on 74 crystals, 83 quadrupole couplings of various elements lay typically 10% from the measured ones, and within 25% four times in five, though small ones can be far off."}, "notes": ["The gradients are for atoms at rest. Vzz is the tensor's principal value of largest size. A coupling is the size of eQVzz/h, for the isotope's tabulated quadrupole moment Q (Stone, IAEA, INDC(NDS)-0833, 2021). A site's number counts its element's sites in the structure's order."], "caution": "Some of these results are doubtful; see the notes after them.", "structure": {"origin_choice": 2, "cell": {"a": 12.046, "c": 7.703}, "sites": [["Sr", "4a", 0, 0.75, 0.125], ["Mg", "4b", 0, 0.25, 0.375], ["Mg", "32i", 0.1231, 0.0502, 0.1857], ["Ga", "8d", 0, 0, 0.5]], "relaxed_in": "r²SCAN", "starting_structure": "a calculated one from the Alexandria database"}, "values": {"sites": {"Sr": {"Vzz_1e21_V_per_m2": -1.13, "asymmetry": 0.0, "isotope": "87Sr", "quadrupole_coupling_size_MHz": 8.31, "highest_NQR_line_MHz": 1.39}, "Mg1": {"Vzz_1e21_V_per_m2": -0.05, "asymmetry": 0.0, "isotope": "25Mg", "quadrupole_coupling_size_MHz": 0.253, "highest_NQR_line_MHz": 0.076}, "Mg2": {"Vzz_1e21_V_per_m2": -0.52, "asymmetry": 0.04, "isotope": "25Mg", "quadrupole_coupling_size_MHz": 2.52, "highest_NQR_line_MHz": 0.755}, "Ga": {"Vzz_1e21_V_per_m2": -3.09, "asymmetry": 0.88, "Vzz_axis": "at right angles to c", "isotope": "69Ga", "quadrupole_coupling_size_MHz": 12.8, "highest_NQR_line_MHz": 7.16}}}, "ground_state": {"method": "r²SCAN", "program": "dft", "energy_above_hull_meV_per_atom": 31, "magnetic_order": "none"}, "notes_on_the_results": {"notes": ["By Löwdin's projections, Ga's p orbital along the axis of Vzz holds 1.31 electrons, and the two across it 1.23 each on average. These counts move charge from anions to cations, so they compare only between sites with like neighbours, and to about 0.03 electron. In our tests an imbalance of under 0.2 electron followed the gradient poorly.", "At Sr, Mg1 and Mg2, a coarser mesh of k-points may change the gradient by up to a quarter, or by 0.04 × 10²¹ V/m² where it is small.", "Where the asymmetry is near 1, Vzz's sign and axis say little."]}, "run_times": {"this_property": ["r²SCAN single point with electric field gradients, 2 runs (24 atoms): 13 s (160 k-points) and 16 s (360 k-points) on 16 vCPUs (AMD EPYC).", "r²SCAN single point (24 atoms, 160 k-points): 23 s on 16 vCPUs (Intel Xeon).", "Together these used 14 vCPU-minutes."]}}